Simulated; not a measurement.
{"reaction": "Ca(NMe2)2 → CaH(NMe2) + MeN=CH2", "what": "β-Hydride elimination from NMe2 in bis(dimethylamido)calcium, in the gas", "ligands": {"NMe2": "dimethylamido"}, "about": "Each species is calculated as one uncharged molecule in vacuum, in its lowest form found, whatever its form in a real solid, liquid or vapour. Molecules are chosen to fill series, and some have never been made.", "series": ["β-Hydride elimination from NMe2 in M(NMe2)2, in the gas", "β-Hydride elimination from X in CaX2, in the gas"], "method": {"program": "The DFT code, in Gaussian basis sets, with all electrons and scalar relativity (X2C).", "structures": "Shapes, conformers and spins were searched with the learned potential OrbMol-v2. The lowest few of each spin were then relaxed in PBE0-D3(BJ), which also gave the harmonic vibrations. That used x2c-TZVPPall on C and H, and the energies' basis on other atoms.", "energies": "Single points on those structures, each with a search for lower electronic states, in x2c-TZVPPall (quadruple zeta from K on) with added diffuse functions, and with no counterpoise correction. Open shells are unrestricted, and so is a singlet where that lowers it. Each species has the spin that is lowest in ωB97M-V, which is the main method. ωB97M(2) is a double hybrid.", "CCSD(T)": "On restricted Hartree–Fock orbitals, in x2c-TZVPPall, plus MP2's change on going to x2c-QZVPPall with added diffuse functions. Hf to Hg instead have cc-pwCVTZ-PP and cc-pwCVQZ-PP, with core potentials. The valence is correlated, with any shells just under it, and the rest is frozen. It isn't extrapolated to a complete basis.", "thermal_terms": "An ideal gas at 1 bar, of rigid rotors with PBE0-D3(BJ)'s unscaled harmonic vibrations. The entropy of modes under about 100 cm⁻¹ is damped by Grimme's formula. Only one conformer counts, so entropies and free energies of floppy molecules are rough. All the methods share these terms, and the spin–orbit shift.", "charges_and_bond_orders": "Intrinsic charges and spin populations come from the DFT code's own form of intrinsic atomic orbitals, and bond orders are Wiberg–Mayer indices in similar orbitals.", "spin_orbit_coupling": "Only degenerate radicals' first-order lowering is counted, from their PBE0 orbitals, or for a free atom from the DFT code's built-in PBE atom."}, "check_against_measurements": "This kind of step is unchecked, as the check had no such case. On 16 measured enthalpies of reductive elimination (of H2, CH4, SiH4 or a halogen, mostly from groups 13 and 14), ωB97M-V is off by a mean of 11 kJ/mol (3.7%), and passes the marks that were set beforehand.", "check_of_the_search": "Of 139 random reactions that were searched again, with 2.5 times the effort and other random starts, 0 of 263 species and 2 of 32 saddles came out over 4 kJ/mol lower. The largest fall in a barrier was 41 kJ/mol (13%). The reaction enthalpies moved by a mean of 0.1 kJ/mol (0.04%). That leaves out 1 whose repeat hadn't ended.", "products_less_reactants": {"enthalpy_at_298_K_kJ_per_mol": {"ωB97M-V": 154.0, "PBE0-D3(BJ)": 171.9, "r²SCAN-D4": 170.8, "ωB97M(2)": 157.8, "CCSD(T)": 158.0}, "agreement": "The 5 values agree on its sign. They span 18 kJ/mol, or 12% of ωB97M-V's.", "its_parts_kJ_per_mol": {"ωB97M-V electronic energy": 172.7, "spin–orbit shift": 0.0, "PBE0-D3(BJ) zero-point energy": -19.9, "heating to 298 K": 1.1}, "PBE0-D3(BJ)_entropy_at_298_K_J_per_mol_K": 171, "ωB97M-V_Gibbs_energy_at_1_bar_kJ_per_mol": {"298 K": 103, "500 K": 65, "700 K": 28}, "D3(BJ)_dispersion's_part_of_PBE0's_value_kJ_per_mol": 7.8}, "barrier": {"path": "One step, in the reactant's spin, in which a hydrogen moves from the ligand's β carbon to the centre, through a four-membered ring. No other mechanism was searched, and one may be faster.", "search": "It's the lowest found in 24 tries with the learned potential OrbMol-v2, refined in PBE0-D3(BJ). It was followed downhill to both sides in PBE0-D3(BJ) too.", "check_against_measurements": "This reaction counts as unchecked, as the check had too few cases like it. A check on 9 measured activation energies (of β-hydride elimination from alkyls of B, Al and Ga, and of the decay of SiH4, Si2H6 and GeH4) missed its marks, as only 5 gave a saddle in PBE0. With ωB97M-V added for such saddles, 9 of the same cases give one, and ωB97M-V is off by a mean of 10 kJ/mol (6.3%), and most on Si2H6, whose saddle lies under its products. Its changes between like molecules are 83% off, and too few are clear for a verdict.", "notes": ["In enthalpy the saddle lies below the separate products, so parting those takes more than this barrier."], "from_the_separate_reactants_to_the_saddle_without_tunnelling": {"enthalpy_at_298_K_kJ_per_mol": {"ωB97M-V": 88.5, "PBE0-D3(BJ)": 99.1, "r²SCAN-D4": 92.9, "ωB97M(2)": 91.4, "CCSD(T)": 87.6}, "agreement": "The 5 values agree on its sign. They span 12 kJ/mol, or 13% of ωB97M-V's.", "its_parts_kJ_per_mol": {"ωB97M-V electronic energy": 103.6, "spin–orbit shift": 0.0, "PBE0-D3(BJ) zero-point energy": -14.8, "heating to 298 K": -0.3}, "PBE0-D3(BJ)_entropy_at_298_K_J_per_mol_K": 7, "ωB97M-V_Gibbs_energy_at_1_bar_kJ_per_mol": {"298 K": 86, "500 K": 85, "700 K": 83}, "D3(BJ)_dispersion's_part_of_PBE0's_value_kJ_per_mol": -2.4}, "saddle_in_PBE0-D3(BJ)": {"imaginary_wavenumber_cm⁻¹": 198, "breaking": [{"bond": "C–H", "length_Å": 2.441, "order": 0.14}, {"bond": "Ca–N", "length_Å": 2.411, "order": 0.13}], "forming": [{"bond": "Ca–H", "length_Å": 2.091, "order": 0.38}], "moving_hydrogen's_intrinsic_charge_e": -0.67, "centre's_intrinsic_charge_e": 1.71, "atoms_Å": "Ca 0.000 0.000 0.000; C 2.802 -0.016 -0.991; N 1.954 0.859 -0.232; C 2.682 2.017 0.194; H 3.682 -0.377 -0.425; H 2.260 -0.923 -1.315; H 3.200 0.445 -1.914; H 2.045 2.684 0.784; H 3.076 2.611 -0.651; H 3.556 1.767 0.823; C -1.298 -2.290 1.086; N -0.154 -2.349 0.524; C 0.977 -2.767 1.325; H -1.468 -2.590 2.123; H -2.173 -2.007 0.513; H -1.595 0.119 1.346; H 0.688 -3.088 2.332; H 1.492 -3.585 0.820; H 1.703 -1.949 1.413"}}, "rates": {"method": "Transition-state theory for this one path, with no tunnelling or recrossing. It's capped where the step or its reverse would outrun the collisions of hard spheres 5 Å across. It's the forward rate alone, in the high-pressure limit, so a small molecule at a reactor's pressure can be far slower, and a surface far faster. The rates aren't checked against measurements, and an error of 10 kJ/mol changes one 8-fold at 300 °C. The methods share their entropies, whose error can be tenfold too, and isn't in the spread.", "200 °C": {"log10_of_the_rate_per_s": {"ωB97M-V": 2.1, "PBE0-D3(BJ)": 0.1, "r²SCAN-D4": 0.2, "ωB97M(2)": 1.6, "CCSD(T)": 1.6}, "spread_across_methods_in_powers_of_ten": 2.0, "in_ωB97M-V": {"set_by": "the products' parting", "ΔH_kJ_per_mol": 153, "log10_of_the_prefactor_of_exp(−ΔH/RT)_per_s": 19.0}}, "300 °C": {"log10_of_the_rate_per_s": {"ωB97M-V": 5.1, "PBE0-D3(BJ)": 3.5, "r²SCAN-D4": 3.6, "ωB97M(2)": 4.7, "CCSD(T)": 4.7}, "spread_across_methods_in_powers_of_ten": 1.6, "in_ωB97M-V": {"set_by": "the products' parting", "ΔH_kJ_per_mol": 153, "log10_of_the_prefactor_of_exp(−ΔH/RT)_per_s": 19.0}}, "400 °C": {"log10_of_the_rate_per_s": {"ωB97M-V": 6.7, "PBE0-D3(BJ)": 5.8, "r²SCAN-D4": 5.9, "ωB97M(2)": 6.5, "CCSD(T)": 6.8}, "spread_across_methods_in_powers_of_ten": 1.0, "in_ωB97M-V": {"set_by": "the saddle", "ΔH_kJ_per_mol": 89, "log10_of_the_prefactor_of_exp(−ΔH/RT)_per_s": 13.6}}}, "species": [{"species": "Ca(NMe2)2", "name": "bis(dimethylamido)calcium", "formula": "C4H12CaN2", "spin": "singlet", "starts_relaxed": {"by the learned potential": 32, "by DFT, until clearly higher": 3}, "in_PBE0-D3(BJ)": {"bonds_to_the_centre": [{"ligand": "NMe2", "count": 2, "distances_Å": {"Ca–N": 2.145}, "bond_order": 0.36, "relaxed_force_constant_N_per_m": 180, "ligand's_intrinsic_charge_e": -0.93}], "angles_degrees": {"N–Ca–N": [142]}, "centre's_charge_e": {"intrinsic": 1.87, "Bader": 1.55}, "dipole_moment_D": 3.46, "highest_filled_level_eV": -4.85, "orbital_gap_eV": 3.45, "zero_point_energy_kJ_per_mol": 417.5, "entropy_at_298_K_J_per_mol_K": 429, "strongest_harmonic_infrared_bands_[cm⁻¹,km/mol]": [[514, 168], [967, 240], [1261, 176], [2868, 312], [2914, 1067]], "atoms_Å": "Ca 0.000 0.000 0.000; C 1.482 2.445 -0.417; N 1.423 1.179 -1.089; C 2.311 1.166 -2.212; H 1.184 3.302 -1.049; H 0.798 2.475 0.457; H 2.481 2.692 -0.013; H 2.270 0.202 -2.727; H 3.365 1.337 -1.927; H 2.068 1.943 -2.960; C -1.828 -1.921 1.148; N -0.927 -1.934 0.033; C -0.972 -3.201 -0.634; H -1.597 -2.678 1.921; H -2.887 -2.076 0.870; H -1.806 -0.945 1.680; H -1.978 -3.445 -1.022; H -0.287 -3.214 -1.486; H -0.687 -4.042 0.024"}}, {"species": "CaH(NMe2)", "name": "(dimethylamido)hydridocalcium", "formula": "C2H7CaN", "spin": "singlet", "starts_relaxed": {"by the learned potential": 24, "by DFT, until clearly higher": 3}, "in_PBE0-D3(BJ)": {"bonds_to_the_centre": [{"ligand": "H", "count": 1, "distances_Å": {"Ca–H": 2.037}, "bond_order": 0.57, "relaxed_force_constant_N_per_m": 88, "ligand's_intrinsic_charge_e": -0.7}, {"ligand": "NMe2", "count": 1, "distances_Å": {"Ca–N": 2.125}, "bond_order": 0.36, "relaxed_force_constant_N_per_m": 194, "ligand's_intrinsic_charge_e": -0.95}], "angles_degrees": {"H–Ca–N": [142]}, "centre's_charge_e": {"intrinsic": 1.65, "Bader": 1.53}, "dipole_moment_D": 4.01, "highest_filled_level_eV": -5.26, "orbital_gap_eV": 3.81, "zero_point_energy_kJ_per_mol": 218.5, "entropy_at_298_K_J_per_mol_K": 340, "strongest_harmonic_infrared_bands_[cm⁻¹,km/mol]": [[108, 307], [222, 273], [1258, 466], [2866, 139], [2928, 462]], "atoms_Å": "Ca 0.000 0.000 0.000; H -1.572 1.293 -0.077; C 0.737 -2.188 2.474; N 0.881 -1.493 1.229; C 2.042 -1.951 0.521; H 1.602 -2.043 3.145; H -0.149 -1.837 3.011; H 0.628 -3.279 2.344; H 2.164 -1.422 -0.448; H 2.013 -3.025 0.263; H 2.990 -1.785 1.064"}}, {"species": "MeN=CH2", "name": "N-methylmethanimine", "formula": "C2H5N", "smiles": "C=NC", "spin": "singlet"}], "run_times": ["search over shapes, conformers and spins, with the learned potential OrbMol-v2, 3 runs (8 to 19 atoms): 23 to 73 s each on 4 vCPUs (AMD EPYC).", "PBE0-D3(BJ) relaxations and vibrations, in the DFT code (19 atoms): 250 s on 8 vCPUs (AMD EPYC).", "single points in four functionals, with PBE0's charges and bond orders, in the DFT code, 2 runs (19 atoms): 94 to 104 s each on 8 vCPUs (AMD EPYC).", "PBE0-D3(BJ) relaxations and vibrations, in the DFT code, 2 runs (8 to 11 atoms): 34 to 150 s each on 4 vCPUs (AMD EPYC).", "single points in four functionals, with PBE0's charges and bond orders, in the DFT code, 2 runs (8 to 11 atoms): 23 to 77 s each on 4 vCPUs (AMD EPYC).", "CCSD(T) in a triple-zeta basis, and MP2 in a quadruple-zeta one, in the DFT code, 3 runs (11 to 19 atoms): 32 to 332 s each on 16 vCPUs (AMD EPYC, Intel Xeon).", "CCSD(T) in a triple-zeta basis, and MP2 in a quadruple-zeta one, in the DFT code (8 atoms): 6 s on 8 vCPUs (AMD EPYC).", "search for the saddle point, with the learned potential OrbMol-v2 (19 atoms): 282 s on 4 vCPUs (AMD EPYC).", "PBE0-D3(BJ) saddle search and vibrations, in the DFT code (19 atoms): 374 s on 8 vCPUs (AMD EPYC)."]}